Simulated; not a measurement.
{"formula": "TlCdCo2Cl8", "space_group": "P-1", "property": "electric field gradients and quadrupole couplings", "method": {"name": "r²SCAN+U+rVV10 (U = 2.3 eV on Co)", "program": "dft", "known_error": "In our tests on 74 crystals, none a known magnet or with a U, 83 quadrupole couplings lay typically 10% from the measured ones, but small ones can be far off, and in four salts with nearly degenerate d orbitals Fe's Mössbauer splittings were mostly 1.6 to 3 times too large."}, "notes": ["The gradients are for atoms at rest. Vzz is the tensor's principal value of largest size. A coupling is the size of eQVzz/h, for the isotope's tabulated quadrupole moment Q (Stone, IAEA, INDC(NDS)-0833, 2021). A site's number counts its element's sites in the structure's order.", "Spin–orbit coupling is left out, which can move the gradients at and beside Tl. In our tests it moved some heavy elements' by next to nothing, and Bi's in Bi₂Se₃ by over half.", "We haven't compared a gradient at Tl with measurement, so the known error doesn't cover it.", "The gradients are those of the magnetic state, whose order, uneven filling of the orbitals or slight distortion can give a site a gradient or an asymmetry that the structure's symmetry forbids. Where it makes a site's atoms differ, the largest is given. An NQR line leaves out the hyperfine field of that order, which would split it.", "The remaining notes are on the crystal's structure and ground state.", "In our tests on five chlorides and bromides, the gap in r²SCAN with a U was up to 1.5 eV too narrow.", "r²SCAN+U+rVV10 can choose the wrong magnetic order, or give one to a crystal that really has none."], "caution": "Some of these results are doubtful; see the notes after them.", "structure": {"cell": {"a": 6.212, "b": 6.274, "c": 9.422, "alpha": 71.56, "beta": 72.24, "gamma": 60.49}, "sites": [["Tl", "1a", 0, 0, 0], ["Cd", "1h", 0.5, 0.5, 0.5], ["Co", "2i", 0.2513, 0.2435, 0.2514], ["Cl", "2i", 0.1125, 0.7858, 0.676], ["Cl", "2i", 0.2066, 0.575, 0.3223], ["Cl", "2i", 0.3483, 0.3058, 0.0015], ["Cl", "2i", 0.4278, 0.1136, 0.6676]], "relaxed_in": "r²SCAN+U+rVV10 (U = 2.3 eV on Co)", "starting_structure": "a calculated one from the Alexandria database"}, "values": {"sites": {"Tl": {"Vzz_1e21_V_per_m2": 2.26, "asymmetry": 0.81}, "Cd": {"Vzz_1e21_V_per_m2": 1.48, "asymmetry": 0.82}, "Co": {"Vzz_1e21_V_per_m2": -5.41, "asymmetry": 0.26, "isotope": "59Co", "quadrupole_coupling_size_MHz": 54.9, "highest_NQR_line_MHz": 11.7}, "Cl1": {"Vzz_1e21_V_per_m2": 9.58, "asymmetry": 0.94, "Vzz_axis": "at 25° to its shortest bond (to Co)", "isotope": "35Cl", "quadrupole_coupling_size_MHz": 18.9, "highest_NQR_line_MHz": 10.8}, "Cl2": {"Vzz_1e21_V_per_m2": 9.39, "asymmetry": 0.73, "Vzz_axis": "at 25° to its shortest bond (to Co)", "isotope": "35Cl", "quadrupole_coupling_size_MHz": 18.6, "highest_NQR_line_MHz": 10.1}, "Cl3": {"Vzz_1e21_V_per_m2": -6.99, "asymmetry": 0.36, "Vzz_axis": "along a", "isotope": "35Cl", "quadrupole_coupling_size_MHz": 13.8, "highest_NQR_line_MHz": 7.05}, "Cl4": {"Vzz_1e21_V_per_m2": 10.0, "asymmetry": 0.88, "Vzz_axis": "at 25° to its shortest bond (to Co)", "isotope": "35Cl", "quadrupole_coupling_size_MHz": 19.8, "highest_NQR_line_MHz": 11.1}}}, "ground_state": {"method": "r²SCAN+U+rVV10", "program": "dft", "energy_above_hull_meV_per_atom": 129, "magnetic_order": "antiferromagnetic", "kind_of_order_is_decided_in_this_method": false}, "notes_on_the_results": {"notes": ["By Löwdin's projections, Cl1's p orbital along the axis of Vzz holds 1.78 electrons, and the two across it 1.90 each on average; Cl2's p orbital along the axis of Vzz holds 1.78 electrons, and the two across it 1.90 each on average; Cl4's p orbital along the axis of Vzz holds 1.78 electrons, and the two across it 1.90 each on average. These counts move charge from anions to cations, so they compare only between sites with like neighbours, and to about 0.03 electron. In our tests an imbalance of under 0.2 electron followed the gradient poorly.", "Where the asymmetry is near 1, Vzz's sign and axis say little.", "The remaining notes are on the crystal's structure and ground state.", "The crystal's relaxation began in space group R-3 with 12 atoms in the primitive cell, and didn't keep that symmetry.", "The magnetic order is undecided, since the lowest states are too close to rank with confidence.", "The electrons with a U may settle in several states, and this is the lowest that a search found in this cell."]}, "run_times": {"this_property": ["r²SCAN+U+rVV10 single point with electric field gradients (24 atoms, 350 k-points, spin-polarised): 3.0 min on 32 vCPUs (Intel Xeon).", "r²SCAN+U+rVV10 single point with electric field gradients (24 atoms, 160 k-points, spin-polarised): 3.7 min on 16 vCPUs (Intel Xeon).", "r²SCAN+U+rVV10 single point (24 atoms, 240 k-points, spin-polarised): 6.5 min on 16 vCPUs (Intel Xeon).", "Together these used 4.3 vCPU-hours."]}}